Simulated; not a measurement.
{"formula": "Cu2ZnSnSe4", "space_group": "I-42m", "property": "relaxed structure and ground state", "method": {"name": "r²SCAN", "program": "dft", "spin_orbit_shift_from": {"band gap": "r²SCAN+SOC", "formation energy": "r²SCAN+SOC"}, "in_general": "The crystal is relaxed with density functional theory in a plane-wave PAW code, using r²SCAN, a meta-GGA functional, with spin. DFT starts from a learned potential's guess (PET-MAD or PET-OMat) where that lies near the starting structure, and from the starting structure too where the guess goes far. A few collinear magnetic orders are tried wherever a moment survives, and the relaxation keeps the starting symmetry unless such an order lowers it. All this is at 0 K, for perfectly ordered crystals, without zero-point energy, spin–orbit coupling, a Hubbard U or long-range dispersion forces."}, "values": {"volume_Å3_per_atom": 23.1, "density_g_per_cm3": 5.63, "formation_energy_eV_per_atom": -0.471, "cohesive_energy_eV_per_atom": 3.3, "band_gap_eV": 0.0, "formation_energy_with_spin_orbit_eV_per_atom": -0.469, "band_gap_with_spin_orbit_eV": 0.0, "magnetic_order": "none"}, "structure": {"cell": {"a": 5.69, "c": 11.417}, "sites": [["Cu", "4d", 0, 0.5, 0.25], ["Zn", "2a", 0, 0, 0], ["Sn", "2b", 0, 0, 0.5], ["Se", "8i", 0.2411, 0.2411, 0.1342]], "relaxed_in": "r²SCAN", "starting_structure": "a calculated one from the Materials Project", "before_relaxation": {"space_group": "I-42m", "cell": {"a": 5.758, "c": 11.521}, "sites": [["Cu", "4d", 0, 0.5, 0.25], ["Zn", "2a", 0, 0, 0], ["Sn", "2b", 0, 0, 0.5], ["Se", "8i", 0.2409, 0.2409, 0.1352]]}}, "notes_on_the_results": {"notes": ["Relaxed Cu₂ZnSnSe₄: space group I-42m, 8 atoms in the primitive cell, 23.10 Å³ per atom, 5.63 g/cm³", "Neighbours: Cu has 4 Se at 2.41 Å [CuSe₄ tetrahedron]. Zn has 4 Se at 2.47 Å [ZnSe₄ tetrahedron, angles 103 to 113°]. Sn has 4 Se at 2.59 Å [SnSe₄ tetrahedron]. Se has 2 Cu at 2.41 Å, 1 Zn at 2.47 Å and 1 Sn at 2.59 Å.", "Formation energy: −0.471 eV per atom, from fcc Cu (space group Fm-3m), hcp Zn (space group P6_3/mmc), grey Sn (space group Fd-3m) and trigonal Se (space group P3_121).", "Magnetism: no moments. No lower state came from starting with parallel spins.", "Band gap (r²SCAN): none, or under 0.05 eV, as the valence and conduction bands touch or nearly do. They are at most 0.01 eV apart, and the search goes no further. The density of states at the Fermi level, averaged over about 0.1 eV, is under 0.02 per eV per atom.", "Band gap in r²SCAN, with spin–orbit coupling: none, or at most 0.05 eV. Without it there is none, as the valence and conduction bands touch. The coupling hardly changes the density of states at the Fermi level.", "In r²SCAN the coupling raises the formation energy by 0.002 eV per atom, to −0.469."], "on_the_method": {"caveats": ["This is the stannite ordering. Neutron studies find the kesterite ordering, with Cu and Zn partly mixed."]}}, "run_times": {"this_calculation": ["r²SCAN single point, 5 runs (8 atoms): from 12 s (75 k-points, spin-polarised) to 26 s (432 k-points) on 4 vCPUs, summing to 82 s.", "r²SCAN relaxation (8 atoms, 200 k-points, 4 steps): 25 s on 4 vCPUs (AMD EPYC).", "r²SCAN single point with band energies, 2 runs (8 atoms, 245 k-points): 9 s (bands at 3 k-points) and 42 s (bands at 105 k-points) on 4 vCPUs (AMD EPYC).", "r²SCAN single point with band energies (8 atoms, 245 k-points, bands at 392 k-points): 26 s on 16 vCPUs (AMD EPYC).", "r²SCAN single point with density of states (8 atoms, 5×5×5 k-mesh, 10×10×10 k-mesh for the density of states): 19 s on 4 vCPUs (AMD EPYC).", "r²SCAN+SOC single point with density of states (8 atoms, 5×5×5 k-mesh, 10×10×10 k-mesh for the density of states): 54 s on 16 vCPUs (AMD EPYC).", "r²SCAN+SOC single point with band energies (8 atoms, 5×5×5 k-mesh, bands at 9 k-points): 11 s on 16 vCPUs (AMD EPYC).", "Together these used 36 vCPU-minutes."]}}